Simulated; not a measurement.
{"formula": "Ag2SiTe2Se", "space_group": "Cmc2_1", "property": "effective masses", "method": {"name": "r²SCAN+rVV10 without spin–orbit coupling or phonons, as the bare bands' conductivity masses, averaged over each edge's carriers at 300 K", "program": "The DFT code and BoltzTraP2 26.3.1", "known_error": "In our tests against HSE06 with spin–orbit coupling, r²SCAN's mean masses were 8% off for the electrons of 12 semiconductors and 13% off for the holes of nine, which were mostly too light."}, "notes": ["A carrier's mass is the harmonic mean over directions.", "The distance to the next band is the least at one k-point, among the states within 0.1 eV of the edge.", "Spin–orbit coupling on its heavy atoms can change the masses markedly.", "Coordinates of k are in the reciprocal axes of the conventional cell.", "The remaining notes are on the crystal's structure and ground state.", "r²SCAN+rVV10 puts Cu's and Ag's filled d levels too high, so such a compound's gap is typically 0.6 to 1.1 eV too narrow, and can close."], "values": {"electron_mass_mₑ": 0.15, "electron_masses_by_direction_mₑ": {"along c": 0.09, "along a": 0.21, "along b": 0.24}, "electron_density_of_states_mass_mₑ": 0.15, "effective_density_of_conduction_states_at_300_K_per_cm3": 1.5e+18, "conduction_bottom_at": "Γ", "distance_to_the_next_conduction_band_eV": 0.58, "hole_mass_mₑ": 0.68, "hole_masses_by_direction_mₑ": {"along a": 0.36, "along c": 0.98, "along b": 1.5}, "hole_density_of_states_mass_mₑ": 1.2, "effective_density_of_valence_states_at_300_K_per_cm3": 3.3e+19, "valence_top_at": "near k = (1, 0.2, 0)", "distance_to_the_next_valence_band_eV": 0.2}, "structure": {"cell": {"a": 13.035, "b": 7.463, "c": 6.873}, "sites": [["Ag", "8b", 0.1475, 0.1585, 0], ["Si", "4a", 0, 0.355, 0.4885], ["Te", "8b", 0.1591, 0.1973, 0.3965], ["Se", "4a", 0, 0.3593, 0.8442]], "relaxed_in": "r²SCAN+rVV10", "starting_structure": "a calculated one from the Alexandria database"}, "ground_state": {"method": "r²SCAN+rVV10", "program": "dft", "energy_above_hull_meV_per_atom": 69, "magnetic_order": "none"}, "run_times": {"this_property": ["r²SCAN+rVV10 single point with band energies, 6 runs (12 atoms, 72 k-points): from 14 s (bands at 36 k-points) to 54 s (bands at 253 k-points) on 16 vCPUs (AMD EPYC), summing to 3.5 min.", "r²SCAN+rVV10 single point with band energies (12 atoms, 72 k-points, bands at 1 k-point): 21 s on 4 vCPUs (AMD EPYC).", "BoltzTraP2, band interpolation and Boltzmann transport (12 atoms, 4 bands, 696 irreducible k-points): 13 s on 4 vCPUs (Intel Xeon).", "Together these used 59 vCPU-minutes."]}}